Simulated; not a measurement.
{"material": "amorphous Ta₀.₈Zn₀.₂O₂.₂ on GaN", "family": "amorphous insulators on GaN and silicon carbide", "design": {"channel": "GaN", "host": "Ta", "guest": "Zn", "share": 0.2, "nitrogen": 0}, "what": "one periodic stack of amorphous Ta₀.₈Zn₀.₂O₂.₂ and GaN(0001), with two interfaces", "formula": "Ga120Ta28Zn7H18N120O86", "method": "Quenched from the melt with the learned potential PET-MAD, and partly relaxed in r²SCAN with the channel's inner planes held. The barriers use this stack's line-up, HSE06 edges for the channel, and dielectric-dependent PBE0 edges for the vibrating glass. The channel is two mirrored halves, whose backs are capped with hydrogen and face each other across a gap.", "check_against_measurements": {"summary": "Barriers for holes were compared with 18 photoemission values from three groups, mostly of simple oxides on GaN. A change of insulator within one group's values was 0.63 eV off, against 1.03 eV for predicting no change, but among the metal oxides alone it was hardly better than predicting no change. Barriers for electrons failed the same check (1.6 eV off, no better than no change), and oxynitrides, the interface's own dipole and the other properties are unchecked.", "properties": {"barrier for holes": {"bar": "missed, with an error in a change of 0.63 eV, where 0.5 was allowed and predicting no change gives 1.03", "least_change_taken_as_resolved": "0.65 eV"}}, "failed": {"barrier for electrons": "an error in a change of 1.63 eV, against a bar of 0.50 and 1.60 for predicting no change"}}, "known_limit": "Against 12 measured cases on GaN and SiC, ten of this method's conduction edges were within about 0.8 eV, as often high as low. MgO's was about 3 eV too low, and that of an oxide of Al and Ti 1.5 eV too high. So a change in the barrier for electrons between insulators was no better than predicting none.", "caveats": ["By our own rule, a cell is partly crystallised if its cations' strongest Bragg peak is over half a perfect crystal's. Glassy ones have 0.15 to 0.4 of it, and some lie between.", "The hybrid's gaps of these glasses can miss those of real films by about 2 eV either way. Silica's is 9.9 eV against a measured 8.9 (Afanas'ev and Stesmans, 2000), and MgO's barriers on GaN are 2.3 eV for holes and 0.1 for electrons, against a measured 1.2 and 2.8 (Supardan and colleagues, 2019)."], "against_photoemission": "This very pair wasn't compared. In the check's Ta₂O₅ on GaN, the insulator's conduction edge over the channel's valence edge is 0.78 eV above one group's measured value, and the barrier for holes is 0.44 eV above one group's measured value. This design may miss by another amount.", "quench_ps": 14.1, "partly_crystallised": false, "strongest_bragg_peak_of_the_cations": 0.25, "barriers_ev": {"electrons": 1.543, "holes": 0.962}, "r2scan_gap_at_one_k_point_ev": 2.354, "largest_force_left_ev_angstrom": 0.17, "structure_from_learned_potential": {"lattice_angstrom": [[9.567, 5.524, 0.0], [-9.567, 5.524, 0.0], [0.0, 0.0, 47.143]], "sites_fractional": [["Ga", 0.9991, 0.4991, 0.5954], ["Ga", 0.1685, 0.835, 0.5965], ["Ga", 0.0018, 0.999, 0.5939], ["Ga", 0.1613, 0.3275, 0.5974], ["Ga", 0.3358, 0.6666, 0.5961], ["Ga", 0.333, 0.1684, 0.5948], ["Ga", 0.5027, 0.5051, 0.595], ["Ga", 0.6728, 0.8346, 0.5941], ["Ga", 0.5036, 0.0015, 0.5927], ["Ga", 0.6662, 0.3306, 0.5913], ["Ga", 0.8338, 0.6636, 0.5937], ["Ga", 0.8358, 0.1693, 0.593], ["N", 0.1681, 0.6673, 0.5828], ["N", 0.334, 0.0017, 0.5817], ["N", 0.1673, 0.1679, 0.5809], ["N", 0.3301, 0.497, 0.5834], ["N", 0.5034, 0.8318, 0.5815], ["N", 0.4995, 0.3356, 0.5815], ["N", 0.6689, 0.6667, 0.5803], ["N", 0.8368, 0.002, 0.581], ["N", 0.6677, 0.165, 0.5797], ["N", 0.8344, 0.4986, 0.5802], ["N", 0.0016, 0.8306, 0.5818], ["N", 0.0039, 0.3369, 0.5811], ["Ga", 0.1668, 0.6668, 0.5408], ["Ga", 0.3327, 0.0002, 0.5402], ["Ga", 0.1669, 0.1677, 0.5401], ["Ga", 0.3321, 0.499, 0.541], ["Ga", 0.5004, 0.8324, 0.54], ["Ga", 0.4992, 0.3337, 0.5399], ["Ga", 0.6668, 0.6664, 0.5396], ["Ga", 0.8339, 0.0001, 0.5397], ["Ga", 0.667, 0.1661, 0.5389], ["Ga", 0.8343, 0.5004, 0.5394], ["Ga", 0.0007, 0.8329, 0.5402], ["Ga", 0.0015, 0.3345, 0.5401], ["N", 0.0, 0.5, 0.5265], ["N", 0.1667, 0.8333, 0.5265], ["N", 0.0, 0.0, 0.5265], ["N", 0.1667, 0.3333, 0.5265], ["N", 0.3333, 0.6667, 0.5265], ["N", 0.3333, 0.1667, 0.5265], ["N", 0.5, 0.5, 0.5265], ["N", 0.6667, 0.8333, 0.5265], ["N", 0.5, 0.0, 0.5265], ["N", 0.6667, 0.3333, 0.5265], ["N", 0.8333, 0.6667, 0.5265], ["N", 0.8333, 0.1667, 0.5265], ["Ga", 0.0, 0.5, 0.485], ["Ga", 0.1667, 0.8333, 0.485], ["Ga", 0.0, 0.0, 0.485], ["Ga", 0.1667, 0.3333, 0.485], ["Ga", 0.3333, 0.6667, 0.485], ["Ga", 0.3333, 0.1667, 0.485], ["Ga", 0.5, 0.5, 0.485], ["Ga", 0.6667, 0.8333, 0.485], ["Ga", 0.5, 0.0, 0.485], ["Ga", 0.6667, 0.3333, 0.485], ["Ga", 0.8333, 0.6667, 0.485], ["Ga", 0.8333, 0.1667, 0.485], ["N", 0.1667, 0.6667, 0.4714], ["N", 0.3333, 1.0, 0.4714], ["N", 0.1667, 0.1667, 0.4714], ["N", 0.3333, 0.5, 0.4714], ["N", 0.5, 0.8333, 0.4714], ["N", 0.5, 0.3333, 0.4714], ["N", 0.6667, 0.6667, 0.4714], ["N", 0.8333, 1.0, 0.4714], ["N", 0.6667, 0.1667, 0.4714], ["N", 0.8333, 0.5, 0.4714], ["N", 0.0, 0.8333, 0.4714], ["N", 1.0, 0.3333, 0.4714], ["Ga", 0.1667, 0.6667, 0.4299], ["Ga", 0.3333, 1.0, 0.4299], ["Ga", 0.1667, 0.1667, 0.4299], ["Ga", 0.3333, 0.5, 0.4299], ["Ga", 0.5, 0.8333, 0.4299], ["Ga", 0.5, 0.3333, 0.4299], ["Ga", 0.6667, 0.6667, 0.4299], ["Ga", 0.8333, 1.0, 0.4299], ["Ga", 0.6667, 0.1667, 0.4299], ["Ga", 0.8333, 0.5, 0.4299], ["Ga", 0.0, 0.8333, 0.4299], ["Ga", 1.0, 0.3333, 0.4299], ["N", 0.0, 0.5, 0.4163], ["N", 0.1667, 0.8333, 0.4163], ["N", 0.0, 0.0, 0.4163], ["N", 0.1667, 0.3333, 0.4163], ["N", 0.3333, 0.6667, 0.4163], ["N", 0.3333, 0.1667, 0.4163], ["N", 0.5, 0.5, 0.4163], ["N", 0.6667, 0.8333, 0.4163], ["N", 0.5, 0.0, 0.4163], ["N", 0.6667, 0.3333, 0.4163], ["N", 0.8333, 0.6667, 0.4163], ["N", 0.8333, 0.1667, 0.4163], ["Ga", 0.0, 0.5, 0.3748], ["Ga", 0.1667, 0.8333, 0.3748], ["Ga", 0.0, 0.0, 0.3748], ["Ga", 0.1667, 0.3333, 0.3748], ["Ga", 0.3333, 0.6667, 0.3748], ["Ga", 0.3333, 0.1667, 0.3748], ["Ga", 0.5, 0.5, 0.3748], ["Ga", 0.6667, 0.8333, 0.3748], ["Ga", 0.5, 0.0, 0.3748], ["Ga", 0.6667, 0.3333, 0.3748], ["Ga", 0.8333, 0.6667, 0.3748], ["Ga", 0.8333, 0.1667, 0.3748], ["N", 0.1667, 0.6667, 0.3612], ["N", 0.3333, 1.0, 0.3612], ["N", 0.1667, 0.1667, 0.3612], ["N", 0.3333, 0.5, 0.3612], ["N", 0.5, 0.8333, 0.3612], ["N", 0.5, 0.3333, 0.3612], ["N", 0.6667, 0.6667, 0.3612], ["N", 0.8333, 1.0, 0.3612], ["N", 0.6667, 0.1667, 0.3612], ["N", 0.8333, 0.5, 0.3612], ["N", 0.0, 0.8333, 0.3612], ["N", 1.0, 0.3333, 0.3612], ["H", 0.3333, 1.0, 0.3396], ["H", 0.1667, 0.1667, 0.3396], ["H", 0.3333, 0.5, 0.3396], ["H", 0.5, 0.8333, 0.3396], ["H", 0.6667, 0.6667, 0.3396], ["H", 0.6667, 0.1667, 0.3396], ["H", 0.8333, 0.5, 0.3396], ["H", 0.0, 0.8333, 0.3396], ["H", 1.0, 0.3333, 0.3396], ["Ga", 0.9963, 0.4977, 0.999], ["Ga", 0.1672, 0.8382, 0.0005], ["Ga", 0.0008, 0.0014, 0.0019], ["Ga", 0.17, 0.3335, 0.001], ["Ga", 0.3328, 0.667, 0.9987], ["Ga", 0.3356, 0.1715, 0.0021], ["Ga", 0.5013, 0.5, 0.0029], ["Ga", 0.667, 0.8357, 0.0003], ["Ga", 0.497, 0.0019, 0.9987], ["Ga", 0.6654, 0.3327, 0.9999], ["Ga", 0.8323, 0.6676, 0.0018], ["Ga", 0.8364, 0.1675, 0.9967], ["N", 0.1648, 0.6663, 0.0117], ["N", 0.3338, 0.0029, 0.0143], ["N", 0.1672, 0.1663, 0.015], ["N", 0.3335, 0.5023, 0.0143], ["N", 0.4981, 0.836, 0.0128], ["N", 0.5044, 0.3362, 0.0154], ["N", 0.6678, 0.6703, 0.0148], ["N", 0.8325, 0.0027, 0.0132], ["N", 0.6691, 0.1657, 0.0122], ["N", 0.8316, 0.4993, 0.0136], ["N", 0.9993, 0.8339, 0.0151], ["N", 0.0009, 0.3327, 0.0126], ["Ga", 0.1664, 0.6663, 0.0542], ["Ga", 0.3337, 0.0003, 0.0552], ["Ga", 0.1669, 0.1666, 0.0557], ["Ga", 0.3331, 0.5006, 0.0553], ["Ga", 0.4995, 0.8339, 0.0544], ["Ga", 0.5012, 0.3337, 0.0559], ["Ga", 0.6673, 0.6677, 0.0556], ["Ga", 0.8329, 0.0009, 0.0547], ["Ga", 0.6674, 0.166, 0.054], ["Ga", 0.833, 0.4996, 0.0549], ["Ga", 0.0002, 0.8335, 0.0556], ["Ga", 0.9995, 0.3326, 0.0543], ["N", 0.0, 0.5, 0.0687], ["N", 0.1667, 0.8333, 0.0687], ["N", 0.0, 0.0, 0.0687], ["N", 0.1667, 0.3333, 0.0687], ["N", 0.3333, 0.6667, 0.0687], ["N", 0.3333, 0.1667, 0.0687], ["N", 0.5, 0.5, 0.0687], ["N", 0.6667, 0.8333, 0.0687], ["N", 0.5, 0.0, 0.0687], ["N", 0.6667, 0.3333, 0.0687], ["N", 0.8333, 0.6667, 0.0687], ["N", 0.8333, 0.1667, 0.0687], ["Ga", 0.0, 0.5, 0.1102], ["Ga", 0.1667, 0.8333, 0.1102], ["Ga", 0.0, 0.0, 0.1102], ["Ga", 0.1667, 0.3333, 0.1102], ["Ga", 0.3333, 0.6667, 0.1102], ["Ga", 0.3333, 0.1667, 0.1102], ["Ga", 0.5, 0.5, 0.1102], ["Ga", 0.6667, 0.8333, 0.1102], ["Ga", 0.5, 0.0, 0.1102], ["Ga", 0.6667, 0.3333, 0.1102], ["Ga", 0.8333, 0.6667, 0.1102], ["Ga", 0.8333, 0.1667, 0.1102], ["N", 0.1667, 0.6667, 0.1238], ["N", 0.3333, 1.0, 0.1238], ["N", 0.1667, 0.1667, 0.1238], ["N", 0.3333, 0.5, 0.1238], ["N", 0.5, 0.8333, 0.1238], ["N", 0.5, 0.3333, 0.1238], ["N", 0.6667, 0.6667, 0.1238], ["N", 0.8333, 1.0, 0.1238], ["N", 0.6667, 0.1667, 0.1238], ["N", 0.8333, 0.5, 0.1238], ["N", 0.0, 0.8333, 0.1238], ["N", 1.0, 0.3333, 0.1238], ["Ga", 0.1667, 0.6667, 0.1653], ["Ga", 0.3333, 1.0, 0.1653], ["Ga", 0.1667, 0.1667, 0.1653], ["Ga", 0.3333, 0.5, 0.1653], ["Ga", 0.5, 0.8333, 0.1653], ["Ga", 0.5, 0.3333, 0.1653], ["Ga", 0.6667, 0.6667, 0.1653], ["Ga", 0.8333, 1.0, 0.1653], ["Ga", 0.6667, 0.1667, 0.1653], ["Ga", 0.8333, 0.5, 0.1653], ["Ga", 0.0, 0.8333, 0.1653], ["Ga", 1.0, 0.3333, 0.1653], ["N", 0.0, 0.5, 0.1789], ["N", 0.1667, 0.8333, 0.1789], ["N", 0.0, 0.0, 0.1789], ["N", 0.1667, 0.3333, 0.1789], ["N", 0.3333, 0.6667, 0.1789], ["N", 0.3333, 0.1667, 0.1789], ["N", 0.5, 0.5, 0.1789], ["N", 0.6667, 0.8333, 0.1789], ["N", 0.5, 0.0, 0.1789], ["N", 0.6667, 0.3333, 0.1789], ["N", 0.8333, 0.6667, 0.1789], ["N", 0.8333, 0.1667, 0.1789], ["Ga", 0.0, 0.5, 0.2204], ["Ga", 0.1667, 0.8333, 0.2204], ["Ga", 0.0, 0.0, 0.2204], ["Ga", 0.1667, 0.3333, 0.2204], ["Ga", 0.3333, 0.6667, 0.2204], ["Ga", 0.3333, 0.1667, 0.2204], ["Ga", 0.5, 0.5, 0.2204], ["Ga", 0.6667, 0.8333, 0.2204], ["Ga", 0.5, 0.0, 0.2204], ["Ga", 0.6667, 0.3333, 0.2204], ["Ga", 0.8333, 0.6667, 0.2204], ["Ga", 0.8333, 0.1667, 0.2204], ["N", 0.1667, 0.6667, 0.2339], ["N", 0.3333, 1.0, 0.2339], ["N", 0.1667, 0.1667, 0.2339], ["N", 0.3333, 0.5, 0.2339], ["N", 0.5, 0.8333, 0.2339], ["N", 0.5, 0.3333, 0.2339], ["N", 0.6667, 0.6667, 0.2339], ["N", 0.8333, 1.0, 0.2339], ["N", 0.6667, 0.1667, 0.2339], ["N", 0.8333, 0.5, 0.2339], ["N", 0.0, 0.8333, 0.2339], ["N", 1.0, 0.3333, 0.2339], ["H", 0.3333, 1.0, 0.2556], ["H", 0.1667, 0.1667, 0.2556], ["H", 0.3333, 0.5, 0.2556], ["H", 0.5, 0.8333, 0.2556], ["H", 0.6667, 0.6667, 0.2556], ["H", 0.6667, 0.1667, 0.2556], ["H", 0.8333, 0.5, 0.2556], ["H", 0.0, 0.8333, 0.2556], ["H", 1.0, 0.3333, 0.2556], ["Ta", 0.9915, 0.8259, 0.9427], ["Zn", 0.3033, 0.4463, 0.7754], ["O", 0.8359, 0.6711, 0.7411], ["O", 0.2039, 0.8472, 0.6358], ["Ta", 0.9147, 0.065, 0.9289], ["Zn", 0.5896, 0.7073, 0.7906], ["O", 0.788, 0.0358, 0.9017], ["O", 0.2317, 0.673, 0.7141], ["O", 0.6547, 0.3051, 0.9606], ["Ta", 0.1298, 0.4909, 0.7225], ["O", 0.7963, 0.4772, 0.9152], ["Ta", 0.4978, 0.4845, 0.8894], ["O", 0.9398, 0.5248, 0.8632], ["O", 0.0959, 0.1853, 0.9148], ["O", 0.3949, 0.336, 0.7647], ["O", 0.3791, 0.0994, 0.7858], ["O", 0.1728, 0.9057, 0.7409], ["O", 0.4626, 0.0198, 0.9607], ["Zn", 0.3167, 0.8609, 0.7253], ["O", 0.8892, 0.7748, 0.8638], ["Ta", 0.7848, 0.2231, 0.7186], ["O", 0.0608, 0.9982, 0.7698], ["O", 0.9368, 0.5682, 0.7892], ["O", 0.6309, 0.185, 0.914], ["O", 0.3943, 0.8902, 0.7627], ["O", 0.6357, 0.7601, 0.7506], ["O", 0.6385, 0.9123, 0.7917], ["O", 0.61, 0.7524, 0.6875], ["O", 0.4869, 0.3481, 0.9151], ["Ta", 0.2767, 0.2759, 0.9333], ["O", 0.0414, 0.0009, 0.6316], ["O", 0.9068, 0.8978, 0.9165], ["O", 0.328, 0.1907, 0.6339], ["O", 0.6292, 0.1791, 0.7832], ["Ta", 0.3705, 0.3428, 0.7216], ["O", 0.6561, 0.4444, 0.7774], ["O", 0.1437, 0.0091, 0.8164], ["O", 0.589, 0.6675, 0.9079], ["O", 0.9485, 0.4555, 0.9613], ["Zn", 0.6192, 0.9316, 0.6955], ["O", 0.3007, 0.1051, 0.9195], ["O", 0.1261, 0.2877, 0.6365], ["Ta", 0.1551, 0.1301, 0.658], ["O", 0.6514, 0.8208, 0.961], ["O", 0.3538, 0.6636, 0.9597], ["Ta", 0.9427, 0.3474, 0.8622], ["O", 0.9291, 0.3371, 0.9034], ["O", 0.153, 0.866, 0.9627], ["O", 0.322, 0.2976, 0.6825], ["O", 0.4403, 0.9143, 0.8264], ["O", 0.9179, 0.1142, 0.7798], ["Ta", 0.1973, 0.9453, 0.7845], ["Ta", 0.2922, 0.4497, 0.8394], ["O", 0.9338, 0.0424, 0.8355], ["O", 0.6715, 0.5314, 0.8729], ["Ta", 0.526, 0.2641, 0.7643], ["O", 0.6297, 0.8374, 0.851], ["O", 0.429, 0.9072, 0.6894], ["O", 0.4562, 0.8873, 0.8843], ["O", 0.4494, 0.2183, 0.7266], ["Zn", 0.4709, 0.3556, 0.6537], ["O", 0.2809, 0.4521, 0.7328], ["O", 0.8469, 0.1672, 0.956], ["Ta", 0.8175, 0.3395, 0.9348], ["O", 0.9579, 0.2761, 0.7307], ["O", 0.7676, 0.7624, 0.8097], ["Zn", 0.6478, 0.0656, 0.8857], ["O", 0.5183, 0.5226, 0.9643], ["O", 0.8336, 0.3566, 0.6826], ["O", 0.8749, 0.9234, 0.725], ["O", 0.6516, 0.4762, 0.6717], ["O", 0.1951, 0.3152, 0.9635], ["O", 0.7061, 0.3272, 0.7379], ["Ta", 0.3603, 0.852, 0.6517], ["Ta", 0.8653, 0.6095, 0.885], ["O", 0.4217, 0.5581, 0.8072], ["Zn", 0.7726, 0.9714, 0.7574], ["Ta", 0.8047, 0.8536, 0.8428], ["Ta", 0.7947, 0.4534, 0.6535], ["O", 0.5525, 0.5158, 0.7195], ["O", 0.3539, 0.6966, 0.6354], ["Ta", 0.0704, 0.9944, 0.7249], ["O", 0.0089, 0.7314, 0.9102], ["O", 0.3823, 0.3663, 0.8574], ["Ta", 0.4739, 0.1596, 0.9372], ["O", 0.0981, 0.4286, 0.6848], ["O", 0.9634, 0.4837, 0.6342], ["O", 0.5221, 0.534, 0.6341], ["O", 0.1898, 0.3038, 0.8073], ["O", 0.9936, 0.4088, 0.8217], ["O", 0.9893, 0.9944, 0.9629], ["O", 0.1741, 0.1822, 0.7292], ["Ta", 0.4377, 0.784, 0.8539], ["O", 0.7156, 0.8234, 0.6317], ["O", 0.1411, 0.9999, 0.6872], ["Ta", 0.5233, 0.9866, 0.7904], ["Ta", 0.7036, 0.7048, 0.7199], ["O", 0.6634, 0.3181, 0.6305], ["Ta", 0.8327, 0.5168, 0.7565], ["Ta", 0.9575, 0.2642, 0.6631], ["O", 0.8174, 0.6322, 0.633], ["Ta", 0.6876, 0.6806, 0.6561], ["O", 0.6691, 0.0418, 0.7333], ["O", 0.1692, 0.5292, 0.7719], ["O", 0.8485, 0.1879, 0.6311], ["O", 0.4113, 0.5993, 0.8667], ["O", 0.9691, 0.5124, 0.7331], ["O", 0.5028, 0.9933, 0.6319], ["Ta", 0.5081, 0.6588, 0.9443], ["O", 0.1218, 0.3542, 0.8604], ["O", 0.7777, 0.1188, 0.6844], ["O", 0.3426, 0.4586, 0.9172], ["O", 0.775, 0.1938, 0.8559], ["Ta", 0.0492, 0.1133, 0.8025], ["O", 0.8222, 0.7286, 0.6855], ["O", 0.2516, 0.6283, 0.834], ["O", 0.1679, 0.78, 0.8006], ["Ta", 0.1071, 0.579, 0.8036], ["O", 0.3763, 0.2269, 0.9646], ["O", 0.8481, 0.6859, 0.9627], ["O", 0.0149, 0.1456, 0.6793]]}, "structure_after_r2scan": {"lattice_angstrom": [[9.567, 5.524, 0.0], [-9.567, 5.524, 0.0], [0.0, 0.0, 47.143]], "sites_fractional": [["Ga", 0.9975, 0.4985, 0.5957], ["Ga", 0.1671, 0.8338, 0.5963], ["Ga", 0.0004, 0.997, 0.5938], ["Ga", 0.1587, 0.3247, 0.598], ["Ga", 0.3341, 0.6652, 0.596], ["Ga", 0.3316, 0.1669, 0.5951], ["Ga", 0.5008, 0.5036, 0.5949], ["Ga", 0.6716, 0.8336, 0.5943], ["Ga", 0.5018, 0.9998, 0.5931], ["Ga", 0.6649, 0.3293, 0.5914], ["Ga", 0.8323, 0.6621, 0.5938], ["Ga", 0.8342, 0.168, 0.5931], ["N", 0.1667, 0.6661, 0.5827], ["N", 0.333, 0.0007, 0.5817], ["N", 0.166, 0.1664, 0.5811], ["N", 0.3279, 0.495, 0.5835], ["N", 0.5023, 0.8307, 0.5816], ["N", 0.4981, 0.3343, 0.5815], ["N", 0.6677, 0.6657, 0.5804], ["N", 0.8358, 0.0008, 0.581], ["N", 0.6661, 0.1635, 0.5798], ["N", 0.8327, 0.4973, 0.5802], ["N", 0.0001, 0.8287, 0.5816], ["N", 0.0027, 0.3361, 0.5814], ["Ga", 0.1665, 0.6666, 0.5409], ["Ga", 0.3327, 0.0002, 0.5402], ["Ga", 0.1668, 0.1676, 0.5402], ["Ga", 0.3316, 0.4987, 0.5411], ["Ga", 0.5003, 0.8325, 0.5401], ["Ga", 0.499, 0.3336, 0.54], ["Ga", 0.6668, 0.6664, 0.5396], ["Ga", 0.8338, 1.0, 0.5398], ["Ga", 0.6667, 0.1659, 0.539], ["Ga", 0.8341, 0.5003, 0.5394], ["Ga", 0.0004, 0.8326, 0.5401], ["Ga", 0.0016, 0.3346, 0.5403], ["N", 0.0, 0.5, 0.5265], ["N", 0.1667, 0.8333, 0.5265], ["N", 0.0, 0.0, 0.5265], ["N", 0.1667, 0.3333, 0.5265], ["N", 0.3333, 0.6667, 0.5265], ["N", 0.3333, 0.1667, 0.5265], ["N", 0.5, 0.5, 0.5265], ["N", 0.6667, 0.8333, 0.5265], ["N", 0.5, 0.0, 0.5265], ["N", 0.6667, 0.3333, 0.5265], ["N", 0.8333, 0.6667, 0.5265], ["N", 0.8333, 0.1667, 0.5265], ["Ga", 0.0, 0.5, 0.485], ["Ga", 0.1667, 0.8333, 0.485], ["Ga", 0.0, 0.0, 0.485], ["Ga", 0.1667, 0.3333, 0.485], ["Ga", 0.3333, 0.6667, 0.485], ["Ga", 0.3333, 0.1667, 0.485], ["Ga", 0.5, 0.5, 0.485], ["Ga", 0.6667, 0.8333, 0.485], ["Ga", 0.5, 0.0, 0.485], ["Ga", 0.6667, 0.3333, 0.485], ["Ga", 0.8333, 0.6667, 0.485], ["Ga", 0.8333, 0.1667, 0.485], ["N", 0.1667, 0.6667, 0.4714], ["N", 0.3333, 1.0, 0.4714], ["N", 0.1667, 0.1667, 0.4714], ["N", 0.3333, 0.5, 0.4714], ["N", 0.5, 0.8333, 0.4714], ["N", 0.5, 0.3333, 0.4714], ["N", 0.6667, 0.6667, 0.4714], ["N", 0.8333, 1.0, 0.4714], ["N", 0.6667, 0.1667, 0.4714], ["N", 0.8333, 0.5, 0.4714], ["N", 0.0, 0.8333, 0.4714], ["N", 1.0, 0.3333, 0.4714], ["Ga", 0.1667, 0.6667, 0.4299], ["Ga", 0.3333, 1.0, 0.4299], ["Ga", 0.1667, 0.1667, 0.4299], ["Ga", 0.3333, 0.5, 0.4299], ["Ga", 0.5, 0.8333, 0.4299], ["Ga", 0.5, 0.3333, 0.4299], ["Ga", 0.6667, 0.6667, 0.4299], ["Ga", 0.8333, 1.0, 0.4299], ["Ga", 0.6667, 0.1667, 0.4299], ["Ga", 0.8333, 0.5, 0.4299], ["Ga", 0.0, 0.8333, 0.4299], ["Ga", 1.0, 0.3333, 0.4299], ["N", 0.0, 0.5, 0.4163], ["N", 0.1667, 0.8333, 0.4163], ["N", 0.0, 0.0, 0.4163], ["N", 0.1667, 0.3333, 0.4163], ["N", 0.3333, 0.6667, 0.4163], ["N", 0.3333, 0.1667, 0.4163], ["N", 0.5, 0.5, 0.4163], ["N", 0.6667, 0.8333, 0.4163], ["N", 0.5, 0.0, 0.4163], ["N", 0.6667, 0.3333, 0.4163], ["N", 0.8333, 0.6667, 0.4163], ["N", 0.8333, 0.1667, 0.4163], ["Ga", 0.0, 0.5, 0.3748], ["Ga", 0.1667, 0.8333, 0.3748], ["Ga", 0.0, 0.0, 0.3748], ["Ga", 0.1667, 0.3333, 0.3748], ["Ga", 0.3333, 0.6667, 0.3748], ["Ga", 0.3333, 0.1667, 0.3748], ["Ga", 0.5, 0.5, 0.3748], ["Ga", 0.6667, 0.8333, 0.3748], ["Ga", 0.5, 0.0, 0.3748], ["Ga", 0.6667, 0.3333, 0.3748], ["Ga", 0.8333, 0.6667, 0.3748], ["Ga", 0.8333, 0.1667, 0.3748], ["N", 0.1667, 0.6667, 0.3612], ["N", 0.3333, 1.0, 0.3612], ["N", 0.1667, 0.1667, 0.3612], ["N", 0.3333, 0.5, 0.3612], ["N", 0.5, 0.8333, 0.3612], ["N", 0.5, 0.3333, 0.3612], ["N", 0.6667, 0.6667, 0.3612], ["N", 0.8333, 1.0, 0.3612], ["N", 0.6667, 0.1667, 0.3612], ["N", 0.8333, 0.5, 0.3612], ["N", 0.0, 0.8333, 0.3612], ["N", 1.0, 0.3333, 0.3612], ["H", 0.3333, 1.0, 0.3396], ["H", 0.1667, 0.1667, 0.3396], ["H", 0.3333, 0.5, 0.3396], ["H", 0.5, 0.8333, 0.3396], ["H", 0.6667, 0.6667, 0.3396], ["H", 0.6667, 0.1667, 0.3396], ["H", 0.8333, 0.5, 0.3396], ["H", 0.0, 0.8333, 0.3396], ["H", 1.0, 0.3333, 0.3396], ["Ga", 0.9937, 0.495, 0.9988], ["Ga", 0.1674, 0.8364, 0.0005], ["Ga", 0.0053, 0.0017, 0.0009], ["Ga", 0.1659, 0.3319, 0.0009], ["Ga", 0.3336, 0.6671, 0.9993], ["Ga", 0.3345, 0.1724, 0.0017], ["Ga", 0.5015, 0.501, 0.0029], ["Ga", 0.6714, 0.8407, 0.0023], ["Ga", 0.4956, 0.0042, 0.9984], ["Ga", 0.6649, 0.3328, 0.9997], ["Ga", 0.8335, 0.6669, 0.0025], ["Ga", 0.8343, 0.1681, 0.9973], ["N", 0.1645, 0.6642, 0.0117], ["N", 0.332, 0.0031, 0.0143], ["N", 0.1673, 0.1673, 0.015], ["N", 0.3326, 0.501, 0.0138], ["N", 0.4996, 0.838, 0.0127], ["N", 0.5035, 0.3366, 0.0149], ["N", 0.6687, 0.672, 0.0149], ["N", 0.8387, 0.0056, 0.0133], ["N", 0.6674, 0.1658, 0.0125], ["N", 0.8308, 0.4982, 0.0139], ["N", 0.0004, 0.8342, 0.015], ["N", 0.9985, 0.3322, 0.0132], ["Ga", 0.1659, 0.6658, 0.0542], ["Ga", 0.3334, 0.0004, 0.0552], ["Ga", 0.1668, 0.1666, 0.0556], ["Ga", 0.3326, 0.5, 0.0551], ["Ga", 0.4994, 0.8345, 0.0546], ["Ga", 0.501, 0.3335, 0.0557], ["Ga", 0.6675, 0.6677, 0.0558], ["Ga", 0.8349, 0.002, 0.0549], ["Ga", 0.667, 0.1661, 0.0542], ["Ga", 0.8329, 0.4991, 0.0551], ["Ga", 0.0004, 0.834, 0.0556], ["Ga", 0.9992, 0.3327, 0.0545], ["N", 0.0, 0.5, 0.0687], ["N", 0.1667, 0.8333, 0.0687], ["N", 0.0, 0.0, 0.0687], ["N", 0.1667, 0.3333, 0.0687], ["N", 0.3333, 0.6667, 0.0687], ["N", 0.3333, 0.1667, 0.0687], ["N", 0.5, 0.5, 0.0687], ["N", 0.6667, 0.8333, 0.0687], ["N", 0.5, 0.0, 0.0687], ["N", 0.6667, 0.3333, 0.0687], ["N", 0.8333, 0.6667, 0.0687], ["N", 0.8333, 0.1667, 0.0687], ["Ga", 0.0, 0.5, 0.1102], ["Ga", 0.1667, 0.8333, 0.1102], ["Ga", 0.0, 0.0, 0.1102], ["Ga", 0.1667, 0.3333, 0.1102], ["Ga", 0.3333, 0.6667, 0.1102], ["Ga", 0.3333, 0.1667, 0.1102], ["Ga", 0.5, 0.5, 0.1102], ["Ga", 0.6667, 0.8333, 0.1102], ["Ga", 0.5, 0.0, 0.1102], ["Ga", 0.6667, 0.3333, 0.1102], ["Ga", 0.8333, 0.6667, 0.1102], ["Ga", 0.8333, 0.1667, 0.1102], ["N", 0.1667, 0.6667, 0.1238], ["N", 0.3333, 1.0, 0.1238], ["N", 0.1667, 0.1667, 0.1238], ["N", 0.3333, 0.5, 0.1238], ["N", 0.5, 0.8333, 0.1238], ["N", 0.5, 0.3333, 0.1238], ["N", 0.6667, 0.6667, 0.1238], ["N", 0.8333, 1.0, 0.1238], ["N", 0.6667, 0.1667, 0.1238], ["N", 0.8333, 0.5, 0.1238], ["N", 0.0, 0.8333, 0.1238], ["N", 1.0, 0.3333, 0.1238], ["Ga", 0.1667, 0.6667, 0.1653], ["Ga", 0.3333, 1.0, 0.1653], ["Ga", 0.1667, 0.1667, 0.1653], ["Ga", 0.3333, 0.5, 0.1653], ["Ga", 0.5, 0.8333, 0.1653], ["Ga", 0.5, 0.3333, 0.1653], ["Ga", 0.6667, 0.6667, 0.1653], ["Ga", 0.8333, 1.0, 0.1653], ["Ga", 0.6667, 0.1667, 0.1653], ["Ga", 0.8333, 0.5, 0.1653], ["Ga", 0.0, 0.8333, 0.1653], ["Ga", 1.0, 0.3333, 0.1653], ["N", 0.0, 0.5, 0.1789], ["N", 0.1667, 0.8333, 0.1789], ["N", 0.0, 0.0, 0.1789], ["N", 0.1667, 0.3333, 0.1789], ["N", 0.3333, 0.6667, 0.1789], ["N", 0.3333, 0.1667, 0.1789], ["N", 0.5, 0.5, 0.1789], ["N", 0.6667, 0.8333, 0.1789], ["N", 0.5, 0.0, 0.1789], ["N", 0.6667, 0.3333, 0.1789], ["N", 0.8333, 0.6667, 0.1789], ["N", 0.8333, 0.1667, 0.1789], ["Ga", 0.0, 0.5, 0.2204], ["Ga", 0.1667, 0.8333, 0.2204], ["Ga", 0.0, 0.0, 0.2204], ["Ga", 0.1667, 0.3333, 0.2204], ["Ga", 0.3333, 0.6667, 0.2204], ["Ga", 0.3333, 0.1667, 0.2204], ["Ga", 0.5, 0.5, 0.2204], ["Ga", 0.6667, 0.8333, 0.2204], ["Ga", 0.5, 0.0, 0.2204], ["Ga", 0.6667, 0.3333, 0.2204], ["Ga", 0.8333, 0.6667, 0.2204], ["Ga", 0.8333, 0.1667, 0.2204], ["N", 0.1667, 0.6667, 0.2339], ["N", 0.3333, 1.0, 0.2339], ["N", 0.1667, 0.1667, 0.2339], ["N", 0.3333, 0.5, 0.2339], ["N", 0.5, 0.8333, 0.2339], ["N", 0.5, 0.3333, 0.2339], ["N", 0.6667, 0.6667, 0.2339], ["N", 0.8333, 1.0, 0.2339], ["N", 0.6667, 0.1667, 0.2339], ["N", 0.8333, 0.5, 0.2339], ["N", 0.0, 0.8333, 0.2339], ["N", 1.0, 0.3333, 0.2339], ["H", 0.3333, 1.0, 0.2556], ["H", 0.1667, 0.1667, 0.2556], ["H", 0.3333, 0.5, 0.2556], ["H", 0.5, 0.8333, 0.2556], ["H", 0.6667, 0.6667, 0.2556], ["H", 0.6667, 0.1667, 0.2556], ["H", 0.8333, 0.5, 0.2556], ["H", 0.0, 0.8333, 0.2556], ["H", 1.0, 0.3333, 0.2556], ["Ta", 0.9889, 0.8125, 0.9422], ["Zn", 0.285, 0.43, 0.7754], ["O", 0.8189, 0.6586, 0.7415], ["O", 0.1982, 0.8439, 0.6356], ["Ta", 0.8469, 0.0102, 0.9323], ["Zn", 0.5725, 0.6905, 0.7896], ["O", 0.7243, 0.9853, 0.9052], ["O", 0.2209, 0.662, 0.7136], ["O", 0.6433, 0.3052, 0.9607], ["Ta", 0.1169, 0.4813, 0.7227], ["O", 0.7925, 0.4755, 0.9155], ["Ta", 0.4742, 0.4523, 0.89], ["O", 0.9159, 0.506, 0.8633], ["O", 0.0234, 0.1331, 0.9154], ["O", 0.3797, 0.3179, 0.7652], ["O", 0.3662, 0.076, 0.7848], ["O", 0.1609, 0.8924, 0.7411], ["O", 0.4555, 0.0264, 0.9612], ["Zn", 0.3064, 0.8511, 0.7252], ["O", 0.8903, 0.7707, 0.8615], ["Ta", 0.7724, 0.2144, 0.7179], ["O", 0.0384, 0.9762, 0.7698], ["O", 0.9218, 0.5607, 0.7898], ["O", 0.6195, 0.1745, 0.9152], ["O", 0.3904, 0.8665, 0.7614], ["O", 0.6186, 0.7466, 0.7497], ["O", 0.6333, 0.8996, 0.7918], ["O", 0.5987, 0.7414, 0.6871], ["O", 0.5101, 0.3397, 0.9124], ["Ta", 0.1993, 0.2129, 0.9344], ["O", 0.035, 0.9929, 0.6315], ["O", 0.8511, 0.8457, 0.9217], ["O", 0.3237, 0.1858, 0.6342], ["O", 0.6157, 0.1612, 0.7829], ["Ta", 0.3554, 0.3266, 0.7224], ["O", 0.6418, 0.4263, 0.7784], ["O", 0.1318, 0.0014, 0.8161], ["O", 0.5352, 0.6323, 0.9094], ["O", 0.9364, 0.4407, 0.9618], ["Zn", 0.6099, 0.9221, 0.695], ["O", 0.2789, 0.0914, 0.9199], ["O", 0.1202, 0.2793, 0.6369], ["Ta", 0.1487, 0.1193, 0.6582], ["O", 0.6816, 0.8514, 0.9616], ["O", 0.3687, 0.674, 0.9603], ["Ta", 0.9251, 0.3306, 0.8621], ["O", 0.9125, 0.3253, 0.9031], ["O", 0.1473, 0.8417, 0.9624], ["O", 0.3111, 0.2861, 0.683], ["O", 0.4297, 0.8925, 0.8253], ["O", 0.9059, 0.1073, 0.7777], ["Ta", 0.1799, 0.9301, 0.785], ["Ta", 0.2761, 0.4291, 0.8392], ["O", 0.9045, 0.016, 0.8326], ["O", 0.6608, 0.5416, 0.8737], ["Ta", 0.5135, 0.2473, 0.7645], ["O", 0.6084, 0.8051, 0.8508], ["O", 0.4205, 0.9008, 0.6896], ["O", 0.4346, 0.8687, 0.8831], ["O", 0.439, 0.2063, 0.7265], ["Zn", 0.4617, 0.3534, 0.6547], ["O", 0.2641, 0.4362, 0.7332], ["O", 0.8233, 0.1499, 0.9574], ["Ta", 0.8041, 0.3319, 0.9346], ["O", 0.9445, 0.2678, 0.7304], ["O", 0.7493, 0.7325, 0.8079], ["Zn", 0.6181, 0.0516, 0.8853], ["O", 0.5293, 0.5398, 0.9646], ["O", 0.8201, 0.3447, 0.6823], ["O", 0.8609, 0.9107, 0.7248], ["O", 0.6453, 0.4732, 0.6716], ["O", 0.1596, 0.3044, 0.963], ["O", 0.695, 0.3162, 0.7383], ["Ta", 0.3529, 0.847, 0.6517], ["Ta", 0.8523, 0.6035, 0.8843], ["O", 0.4045, 0.5421, 0.8071], ["Zn", 0.7608, 0.9591, 0.7563], ["Ta", 0.7842, 0.8258, 0.8407], ["Ta", 0.79, 0.4504, 0.6536], ["O", 0.5363, 0.501, 0.7198], ["O", 0.3487, 0.693, 0.6353], ["Ta", 0.056, 0.9773, 0.7246], ["O", 0.0051, 0.7295, 0.9082], ["O", 0.3737, 0.3486, 0.8555], ["Ta", 0.4605, 0.1631, 0.9369], ["O", 0.085, 0.4177, 0.6848], ["O", 0.9583, 0.4856, 0.6342], ["O", 0.517, 0.5303, 0.634], ["O", 0.1707, 0.2876, 0.8067], ["O", 0.973, 0.3934, 0.8215], ["O", 0.0143, 0.9976, 0.9612], ["O", 0.1597, 0.1647, 0.7298], ["Ta", 0.4186, 0.761, 0.8534], ["O", 0.7103, 0.8224, 0.632], ["O", 0.1328, 0.9877, 0.6871], ["Ta", 0.5119, 0.9672, 0.7895], ["Ta", 0.6873, 0.6896, 0.7196], ["O", 0.66, 0.3159, 0.6305], ["Ta", 0.8182, 0.5057, 0.7571], ["Ta", 0.9489, 0.2512, 0.6636], ["O", 0.8132, 0.6307, 0.633], ["Ta", 0.6823, 0.6771, 0.6557], ["O", 0.6587, 0.0327, 0.7325], ["O", 0.1504, 0.5134, 0.7718], ["O", 0.8435, 0.1859, 0.631], ["O", 0.3826, 0.5733, 0.8671], ["O", 0.959, 0.5066, 0.7338], ["O", 0.4967, 0.9886, 0.6323], ["Ta", 0.5285, 0.6824, 0.9461], ["O", 0.102, 0.333, 0.8595], ["O", 0.7698, 0.1079, 0.6839], ["O", 0.2926, 0.3671, 0.9115], ["O", 0.7583, 0.1736, 0.8571], ["Ta", 0.0288, 0.0975, 0.8013], ["O", 0.8133, 0.7209, 0.6859], ["O", 0.2321, 0.6098, 0.8336], ["O", 0.1567, 0.7672, 0.8011], ["Ta", 0.0895, 0.5635, 0.8036], ["O", 0.3528, 0.2224, 0.9638], ["O", 0.8523, 0.6751, 0.9637], ["O", 0.0072, 0.1329, 0.6794]]}, "definitions": "The barrier for holes is the channel's valence edge less the insulator's, and that for electrons is the insulator's conduction edge less the channel's. By our own rule, the glass's valence edge passes over one filled level for every 20 anions, which in oxides usually puts it 0.2 to 0.7 eV under the highest, and with nitrogen can put it further. Its conduction edge passes over up to as many empty levels that are spread over fewer than ten atoms.", "run_times": ["r²SCAN and HSE06 on the channel's crystal (4 atoms): 11 s on 16 vCPUs (Intel Xeon).", "melt, quench and vibrations of the glass with PET-MAD, 6 runs (96 atoms): 1,755 to 1,874 s each on 4 vCPUs (AMD EPYC).", "r²SCAN relaxation of the glass in the DFT code, 6 runs (96 atoms): 202 to 1,377 s each on 16 vCPUs (Intel Xeon).", "levels of the glass in the DFT code, once with HSE06 and twice with dielectric-dependent PBE0, 6 runs (96 atoms): 264 to 570 s each on 16 vCPUs (Intel Xeon).", "melt and quench of the insulator on the channel with PET-MAD, 10 runs (289 atoms): 1,245 to 1,993 s each on 16 vCPUs (AMD EPYC).", "r²SCAN relaxation of the stack in the DFT code, 10 runs (379 atoms): 379 to 1,254 s each on 16 vCPUs (Intel Xeon)."]}